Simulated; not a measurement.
{"formula": "LaCu7O12", "space_group": "Im-3", "property": "thermal expansion", "method": {"name": "the quasi-harmonic approximation to first order (Grüneisen's relation), by finite displacements in r²SCAN", "program": "The DFT code for the forces and stresses, with our own scripts for the phonons and their sums", "known_error": "In our test of r²SCAN on 31 insulators without moments, mostly simple and all bonded in three dimensions, the mean coefficient near 300 K was typically 9% from the measured one, and nine in ten were within 20%."}, "notes": ["The phonons are frozen waves at 2 special wavevectors, in supercells of up to 80 atoms, with the crystal pulled and pushed by up to 0.8%.", "The modes and the stiffness are kept as at 0 K, so above 300 K a real crystal's coefficient usually rises further than these do.", "The full quasi-harmonic approximation, which lets the crystal soften as it swells and here, as a simplification, takes each frequency as a straight line in the strain, tends to overshoot in insulators.", "The listed modes are at the volume of 0 K, and their Grüneisen parameters are for pressure from all sides. A single mode's is less sure than a group's, above all at a low frequency.", "Left out are defects, melting and other changes of phase, and any anharmonicity beyond the modes' shift with strain.", "The spins are held in their order of 0 K at every temperature, so the change of volume as that order is lost, as in Invar, is left out too, as is their heat capacity.", "A mean coefficient is over the directions, and at one temperature unless a range is named. The bulk moduli are Reuss's bound. Those at 0 and 300 K are the static lattice's at those temperatures' volumes, so they have only the softening that comes from swelling. The modes are grouped by frequency, and their Grüneisen parameters are weighted by heat capacity. Those, the thermal pressures and any compliances are at the volume of 0 K with zero-point motion, and the mean coefficient is the thermal pressure over three times the modulus there.", "Wavevectors q are in the reciprocal axes of the conventional cell.", "The remaining notes are on the crystal's structure and ground state.", "r²SCAN can choose the wrong magnetic order, or give one to a crystal that really has none."], "caution": "The crystal's structure or ground state is in some doubt; see the notes after the results.", "values": {"mean_linear_expansion_at_300_K_1e-6_per_K": 7.9, "mean_linear_expansion_by_temperature_1e-6_per_K": {"100 K": 2.5, "200 K": 6.0, "300 K": 7.9, "400 K": 8.9, "500 K": 9.5, "700 K": 10.0, "1000 K": 10.3, "1300 K": 10.4}, "mean_linear_expansion_from_300_to_1000_K_1e-6_per_K": 9.7, "fully_quasi_harmonic_expansion_at_300_K_1e-6_per_K": 8.2, "mean_gruneisen_parameter_at_300_K": 1.43, "mean_frequency_by_third_of_the_modes_cm-1": {"lowest": 181, "middle": 355, "highest": 546}, "gruneisen_parameter_by_third_of_the_modes": {"lowest": 1.2, "middle": 1.4, "highest": 1.7}, "part_of_mean_expansion_by_third_of_the_modes_1e-6_per_K": {"lowest": 2.8, "middle": 2.7, "highest": 2.4}, "thermal_pressure_at_300_K_MPa_per_K": 4.6, "zero_point_swelling_percent_of_volume": 0.86, "volume_at_300_K_Å3_per_atom": 9.81, "density_at_300_K_g_per_cm3": 6.57, "static_bulk_modulus_GPa": 202, "bulk_modulus_at_0_K_GPa": 195, "bulk_modulus_at_300_K_GPa": 192, "heat_capacity_at_constant_pressure_at_300_K_J_per_K_mol_atoms": 19.4, "specific_heat_at_300_K_J_per_g_K": 0.499, "calculated_wavevectors": [{"at": "q = (1/2, 0, 0)", "percent_of_zone": 75.0, "modes_as_cm-1_and_gruneisen_parameter": [[82, 0.7], [83, 0.6], [133, 1.8], [142, 1.5], [143, 1.5], [152, 1.3], [160, 1.0], [166, 1.2], [171, 1.37], [178, 0.93], [187, 0.94], [188, 1.13], [190, 1.1], [195, 1.1], [211, 1.32], [226, 1.1], [236, 1.32], [239, 1.63], [247, 1.32], [258, 1.17], [271, 1.34], [273, 1.11], [276, 1.05], [282, 1.82], [291, 1.72], [292, 1.67], [292, 1.71], [339, 0.97], [350, 1.05], [357, 1.04], [378, 1.01], [385, 1.03], [387, 1.08], [387, 0.98], [399, 2.62], [400, 1.0], [423, 2.42], [433, 2.31], [440, 2.34], [443, 1.02], [474, 2.3], [486, 2.18], [498, 1.83], [498, 2.12], [510, 2.34], [515, 2.05], [517, 1.79], [524, 1.49], [530, 2.1], [543, 1.68], [551, 1.68], [559, 1.31], [578, 1.27], [583, 1.4], [589, 1.44], [589, 1.32], [591, 1.38], [593, 1.36], [597, 1.44], [598, 1.42]]}, {"at": "P", "percent_of_zone": 25.0, "modes_as_cm-1_and_gruneisen_parameter": [[123, 1.6], [123, 1.6], [123, 1.6], [140, 1.4], [140, 1.4], [140, 1.4], [148, 1.4], [148, 1.4], [173, 0.75], [173, 0.75], [173, 0.75], [222, 0.47], [229, 1.55], [229, 1.55], [229, 1.55], [239, 1.59], [239, 1.59], [239, 1.59], [246, 1.27], [246, 1.27], [246, 1.27], [248, 1.59], [259, 1.41], [259, 1.41], [279, 1.03], [279, 1.03], [279, 1.03], [359, 1.05], [359, 1.05], [359, 1.05], [379, 1.2], [379, 1.2], [385, 1.1], [385, 1.1], [385, 1.1], [433, 1.04], [451, 2.44], [451, 2.44], [465, 2.35], [465, 2.35], [465, 2.35], [489, 2.12], [489, 2.12], [489, 2.12], [512, 2.15], [516, 1.47], [516, 1.47], [516, 1.47], [534, 1.86], [534, 1.86], [534, 1.86], [578, 1.43], [584, 1.34], [584, 1.34], [584, 1.34], [588, 1.41], [588, 1.41], [597, 1.42], [597, 1.42], [597, 1.42]]}]}, "structure": {"cell": {"a": 7.291}, "sites": [["La", "2a", 0, 0, 0], ["Cu", "6b", 0, 0.5, 0.5], ["Cu", "8c", 0.25, 0.25, 0.25], ["O", "24g", 0, 0.1723, 0.3132]], "relaxed_in": "r²SCAN", "starting_structure": "a calculated one from the Alexandria database"}, "ground_state": {"method": "r²SCAN", "program": "dft", "energy_above_hull_meV_per_atom": 4, "magnetic_order": "antiferromagnetic"}, "notes_on_the_results": {"notes": ["As a check, a set that samples the zone more coarsely (one special wavevector, in a supercell of 40 atoms) gives a mean coefficient of 7.9 × 10⁻⁶/K and a mean Grüneisen parameter of 1.42, both at 300 K. Both sets were chosen by the learned potential PET-OMat, which gives 10.7 × 10⁻⁶/K for the mean coefficient at 300 K, on a structure that the potential relaxed and DFT didn't.", "In the coarser set of wavevectors, the Grüneisen parameters of the groups of modes differ by up to 0.08, and their mean frequencies by up to 1%.", "No mode at these wavevectors has a negative Grüneisen parameter.", "In DFT the crystal has no imaginary mode at the wavevectors that were calculated for these numbers, near the volume that zero-point motion gives it. It is stable throughout the zone in the learned potential PET-OMat, on a structure that the potential relaxed and DFT didn't.", "A separate calculation of its harmonic spectrum, by frozen waves, found no imaginary mode at its own wavevectors.", "The remaining notes are on the crystal's structure and ground state.", "Without a U, the gap in r²SCAN of a compound with moments on an open d shell can be several times too narrow."]}, "run_times": {"this_property": ["The learned potential PET-OMat, relaxation, and quasi-harmonic phonons in supercells (20-atom unit cell): 75 s on 4 vCPUs (Intel Xeon).", "r²SCAN single point (40 atoms, 128 k-points, spin-polarised): 30 s on 16 vCPUs (AMD EPYC).", "r²SCAN single point, 41 runs (spin-polarised): from 18 s (40 atoms, 128 k-points) to 9.8 min (80 atoms, 64 k-points) on 16 vCPUs, summing to 3.2 h.", "Together these used 52 vCPU-hours."]}}